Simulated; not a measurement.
{"formula": "K2TaBr2Cl4", "space_group": "C2/m", "property": "refractive index and optical absorption", "method": {"name": "r²SCAN+rVV10 by independent particles, moved to HSE06's gap, without excitons, local fields, phonons or spin–orbit coupling", "program": "dft", "known_error": "We have no test on magnets, and in our tests on 54 other crystals with direct gaps over 1.2 eV, it missed the refractive index measured below the gap by 3% on average."}, "notes": ["Spin–orbit coupling, which is left out, may change the gap and this spectrum.", "The onsets share the error of HSE06's gap. In our one test on a magnet of a 4d or 5d metal HSE06's gap was about 2 eV wider than the measured one, and in 44 magnetic insulators of 3d metals it missed by 0.7 eV on average.", "The remaining notes are on the crystal's structure and ground state.", "Without a U, the gap in r²SCAN+rVV10 of a compound with moments on an open d shell can be several times too narrow.", "The magnetic orders were compared without spin–orbit coupling, which is strong on Ta, and can change which is lowest.", "r²SCAN+rVV10 can choose the wrong magnetic order, or give one to a crystal that really has none."], "caution": "Some of these results are doubtful; see the notes after them.", "structure": {"cell": {"a": 12.536, "b": 6.887, "c": 7.053, "beta": 124.15}, "sites": [["K", "4i", 0.2496, 0, 0.7731], ["Ta", "2a", 0, 0, 0], ["Br", "4i", 0.2468, 0, 0.3001], ["Cl", "8j", 0.0258, 0.243, 0.7849]], "relaxed_in": "r²SCAN+rVV10", "starting_structure": "a calculated one from the Alexandria database"}, "values": {"refractive_index_at_long_wavelengths": 1.9, "electronic_permittivity": 3.62, "refractive_index_at_589_nm": 1.7, "refractive_index_at_589_nm_by_polarisation": {"at 19° from a": 1.59, "at 38° from c": 1.71, "at 33° from b": 1.79}, "birefringence_at_long_wavelengths": 0.096, "birefringence_at_589_nm": 0.197, "abbe_number": null, "onset_of_direct_absorption_at_1_per_μm_eV": 1.51, "onset_above_band_gap_eV": 0.22, "onset_of_direct_absorption_at_10_per_μm_eV": 1.57, "direct_absorption_at_589_nm_per_μm": 0.37, "efficiency_of_an_ideal_solar_cell_0.5_μm_thick_by_direct_absorption_percent": 11.7}, "ground_state": {"method": "r²SCAN+rVV10", "program": "dft", "energy_above_hull_meV_per_atom": 17, "magnetic_order": "antiferromagnetic", "kind_of_order_is_decided_in_this_method": false}, "notes_on_the_results": {"notes": ["Every transition is moved up by 0.93 eV, which makes the least direct gap 1.47 eV, as in HSE06. The band gap in HSE06 is 1.30 eV, and without phonons nothing is absorbed between the two.", "The transition across r²SCAN+rVV10's least direct gap is forbidden or nearly so: its Kane energy 2|p|²/m is under 0.01 eV. No transition at that point up to 3.0 eV higher has a mean Kane energy of 1 eV.", "The polarisations' onsets lie close together: their spread, from where one reaches 1 per μm to where all do, is 0.08 eV.", "Up to 8 eV, the mean ε₂, smoothed by 0.1 eV, has 6 peaks, of which the lowest in energy and the most prominent are 1.6 at 1.6 eV, 2.9 at 5.0 eV, 2.9 at 5.5 eV and 3.3 at 7.4 eV.", "Light of 589 nm lies above the direct gap, so the index there is the real part of a complex one, which we haven't tested and which can change fast with the wavelength. The mean index doesn't rise from 656 nm to 486, where it is 1.94 and 1.90, so it has no Abbe number.", "Sunlight (AM1.5G) offers 35.9 mA/cm² above the band gap of 1.30 eV, of which a film 500 nm thick on a mirror, with no reflection at its front, absorbs 13.0 by direct transitions. With only the radiative loss of a perfect absorber with that gap, a film's efficiency would be 11.7%. That is as uncertain as the absorption near the edge.", "The shift exceeds the gap that it corrects, so the strength of the absorption near the edge is uncertain. Where that absorption is strong, the index is uncertain too, even at long wavelengths. In a magnet one shift for all transitions is crude, and those within an ion's own shell, which colour many such crystals, are missing.", "The remaining notes are on the crystal's structure and ground state.", "The magnetic order is undecided, since the lowest states are too close to rank with confidence.", "The gap depends on the order: in r²SCAN+rVV10 and on the same k-points, another state, with a net moment of 1.0 μB per formula unit, has no gap."]}, "run_times": {"this_property": ["HSE06 single point with band energies (18 atoms, 18 k-points, bands at 8 k-points, spin-polarised): 59 s on 32 vCPUs (Intel Xeon).", "r²SCAN+rVV10 single point with independent-particle optics (18 atoms, 192 k-points, 173 bands, k·p interpolation between the k-points, spin-polarised): 4.6 min on 16 vCPUs (Intel Xeon).", "r²SCAN+rVV10 single point with independent-particle optics (18 atoms, 192 k-points, 1 k-point for the optics, 38 empty bands, spin-polarised): 3.0 min on 16 vCPUs (Intel Xeon).", "Together these used 2.5 vCPU-hours."]}}